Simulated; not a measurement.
{"material": "amorphous SiO₂/largely crystalline HfO₂ with an oxide layer of 50% Dy and 50% Zr, at 10.9×10¹⁴ cations/cm²", "family": "thinner and thicker dipole layers between amorphous silica and largely crystalline hafnia", "design": {"dopant": "Dy", "codopant": "Zr", "share": 50, "cations": 12}, "added_cations_1e14_per_cm2": {"Dy": 5.44, "Zr": 5.44}, "method": "Learned potentials made this structure. NEP89 quenched the two films, and PET-MAD relaxed them, and then, with every mass set to 25 u, melted the middle of the stack at 5000 K, held it at 3200 K for 4.5 ps, cooled it to 1400 K in 9 ps and then to 100 K, and relaxed it. r²SCAN in our DFT code at 500 eV (PAW, Γ point, dipole correction) then relaxed it for up to 12 steps, towards 0.12 eV/Å. Atoms tagged 0 stayed where the potentials put them, and those tagged 2 moved as one body. The undoped stacks' and crystalline oxides' values were calculated beforehand in our DFT code, with the same PAW files. A threshold shift is the vacuum step of a blank, which is the same stack with a layer of HfO₂, less this stack's. The learned potential is poor for open 4f shells, so it melted Y in place of Dy, and only the DFT relaxation tells the two apart. There Dy is trivalent, with its 4f electrons held in the core, so their levels are left out of the gap. The blank's layer has as many cations as this one. What HSE06 adds to the blank is taken from a blank with eight. No cell was tested for whether bonds still join the silica to the hafnia.", "check_against_measurements": "At this dose the method failed its check. With La, Al and Y, mean shifts from the blank were 0.37 V off, where predicting no shift gives 0.29, though the three came out in the measured order. From the stack with no layer, which wasn't the check's zero, they were 0.20 V off. The measured values were interpolated or scaled from other doses, and the other elements and quantities are unchecked at this one. Measured with Dy alone, in other stacks: about −0.25 V from a 1 nm cap, of which an unknown share reached the interface (Van Elshocht et al., Journal of Vacuum Science and Technology B 27, 209, 2009). No measured shift was compared for Zr.", "limits": "There is no silicon channel, gate metal or fixed charge, and the layer was put at the interface by hand. The potentials have no explicit long-range electrostatics. PET-MAD's energies favour large dipoles more than r²SCAN's do, so it probably exaggerates differences between layers. The slab's free faces can set its gap. The melt's height is fixed by an assumed volume for each oxide, which the added thickness mostly repeats.", "note": "This is one small glass. Its step scatters from glass to glass by 0.6 to 1.2 V, depending on the layer, so only the mean of many is a prediction. A state's shares are as our DFT code divides it among the atoms, and another division would give other shares.", "caution": "Some of these results are doubtful; see the notes after them.", "zero_of_the_shifts": "The blank only adds HfO₂ to HfO₂, which should shift nothing, yet its vacuum step lies 0.41 ± 0.05 V from that of the stack with no layer, for an unknown cause. So the zero of these shifts is unsure by about that much, and those from the blank were mostly more negative than the measured ones. This layer's mean shift is negative from the blank and positive from the stack with no layer, so the calculation doesn't show which way it moves a threshold.", "threshold_shift_of_all_cells_V": {"mean": -0.297, "standard_error": 0.068, "cells": 128, "mean_from_the_stack_with_no_layer": 0.113}, "r2SCAN": {"vacuum_step_hafnia_less_silica_eV": -2.666, "slab_gap_eV": 3.342, "highest_filled_state_shares": {"O": 0.95, "Si": 0.03, "Hf": 0.0, "Zr": 0.01, "Dy": 0.01}, "lowest_empty_state_shares": {"O": 0.41, "Si": 0.0, "Hf": 0.59, "Zr": 0.0, "Dy": 0.0}, "threshold_shift_V": 1.229, "largest_force_left_eV_per_angstrom": 0.281, "dopants": {"Dy": {"effective_coordination_number": 5.54, "oxygen_bond_angstrom": 2.27, "share_of_its_oxygens_on_Si": 0.28, "share_of_its_oxygens_on_Hf": 0.45}, "Zr": {"effective_coordination_number": 5.01, "oxygen_bond_angstrom": 2.092, "share_of_its_oxygens_on_Si": 0.21, "share_of_its_oxygens_on_Hf": 0.42}}, "Si_O_Si_bridges": 44, "oxygens_on_one_Si": 9, "O_O_bonds": 0}, "structure_from_the_learned_potentials": {"cell_angstrom": [10.5, 10.5, 30.0], "elements": "O O O O Si O Si O O O O O Si O O Si Si Si O Si Si O O O Si O Si O O Si O O O Si O O O O O Si Si O O Si O O O O O Si Si O O O O O O Si Si O Si O O O Si Si O O Si O O Si O Hf Hf O O O O O O O O O O O O Hf O O Hf Hf O O O Hf Hf O O Hf O Hf Hf O Hf Hf Hf Hf O O Hf O Hf O O O O O O O O O O Hf O O O O Hf Hf Hf Hf O O O O Hf O Hf O O Hf O O O Zr Zr O O Dy Dy O O O O Dy Zr Zr O O O Zr O O Dy O O O O Dy O O Dy O O Zr O", "tags": "010011110010000101000110111100010010000011101100100010111111000110101101212112222211122112221222111211121121112222121111211121222112122222212111111111111111111111111111111111111", "positions_angstrom": [[7.958, 3.794, 7.437], [6.256, 8.496, 9.807], [5.118, 6.359, 5.137], [9.864, 5.05, 5.886], [2.854, 9.683, 9.392], [0.745, 2.901, 9.538], [3.487, 3.416, 10.813], [7.866, 9.546, 11.581], [9.252, 0.925, 7.589], [0.346, 1.408, 5.456], [4.954, 2.83, 11.199], [6.62, 9.999, 7.451], [1.799, 3.466, 8.4], [5.679, 4.941, 7.226], [5.818, 0.955, 5.278], [1.418, 7.977, 11.25], [1.825, 1.175, 6.133], [7.323, 8.041, 10.972], [1.164, 7.209, 6.344], [4.845, 2.131, 5.829], [5.746, 4.946, 5.593], [6.624, 3.621, 9.528], [9.179, 2.705, 14.806], [1.703, 10.051, 6.139], [0.849, 1.52, 10.461], [5.51, 0.074, 11.64], [7.188, 5.815, 13.1], [7.362, 1.896, 11.67], [5.318, 7.782, 7.467], [0.31, 5.913, 6.918], [3.46, 8.271, 5.792], [6.921, 4.489, 12.097], [8.858, 8.914, 8.618], [5.643, 9.071, 8.4], [2.802, 8.637, 10.667], [2.117, 8.838, 8.217], [7.311, 4.863, 5.128], [4.976, 3.59, 5.077], [1.847, 2.175, 7.421], [2.095, 8.552, 6.619], [9.546, 7.578, 9.196], [6.215, 5.862, 14.395], [7.48, 0.533, 9.526], [9.296, 1.217, 5.959], [8.733, 5.779, 13.583], [3.209, 3.708, 9.214], [4.357, 10.012, 8.718], [9.771, 6.56, 7.943], [8.445, 7.083, 10.284], [6.4, 3.652, 7.91], [5.002, 7.804, 5.867], [8.697, 2.614, 5.383], [0.36, 7.95, 10.037], [8.28, 0.032, 5.41], [10.081, 0.496, 9.949], [2.434, 2.359, 11.399], [3.287, 6.503, 13.624], [8.947, 0.059, 8.907], [6.972, 0.361, 11.042], [1.477, 6.459, 11.755], [6.719, 10.214, 5.814], [3.318, 1.574, 5.555], [5.481, 2.404, 7.339], [0.415, 0.325, 14.234], [1.505, 9.712, 13.781], [8.514, 4.124, 5.941], [2.064, 0.504, 9.842], [6.064, 8.851, 5.189], [6.499, 3.29, 11.121], [6.78, 7.162, 12.199], [1.253, 4.799, 7.65], [2.389, 5.516, 12.706], [6.277, 2.45, 23.099], [7.125, 9.338, 20.73], [7.742, 2.447, 24.492], [8.498, 9.121, 19.145], [0.427, 0.726, 21.394], [1.024, 5.95, 23.103], [1.025, 9.454, 23.099], [1.027, 2.453, 23.109], [9.0, 9.463, 22.902], [3.788, 7.704, 24.858], [5.48, 0.653, 21.265], [8.664, 2.83, 18.339], [0.582, 9.622, 19.379], [6.594, 4.195, 24.921], [3.751, 9.464, 22.903], [1.393, 2.473, 17.448], [0.546, 2.561, 19.392], [3.787, 4.202, 24.869], [5.164, 7.698, 23.393], [7.747, 5.947, 24.491], [5.552, 4.295, 21.279], [1.35, 7.702, 24.911], [9.003, 2.451, 22.91], [5.158, 0.7, 23.391], [4.407, 4.386, 19.486], [5.142, 0.593, 17.157], [5.824, 9.496, 19.156], [10.408, 0.703, 23.394], [3.388, 8.436, 17.346], [4.696, 7.734, 18.708], [1.779, 9.669, 20.945], [6.6, 7.698, 24.917], [1.837, 5.789, 21.032], [4.402, 0.486, 19.345], [7.747, 9.451, 24.488], [1.587, 2.42, 21.068], [7.911, 0.842, 20.545], [3.382, 9.156, 19.808], [2.497, 5.95, 24.488], [6.274, 9.449, 23.103], [2.495, 2.451, 24.497], [9.034, 4.202, 24.865], [0.464, 4.315, 17.27], [1.343, 0.7, 24.921], [4.524, 1.798, 14.501], [2.866, 4.033, 20.8], [7.912, 0.624, 16.988], [0.703, 5.704, 19.436], [9.034, 0.699, 24.867], [8.029, 4.011, 20.689], [0.318, 4.235, 21.342], [7.114, 6.002, 20.76], [6.591, 0.7, 24.917], [2.837, 0.039, 13.311], [3.785, 0.703, 24.865], [1.346, 4.204, 24.923], [10.412, 7.703, 23.39], [6.714, 2.4, 20.913], [9.902, 7.71, 19.488], [10.411, 4.199, 23.397], [0.813, 7.701, 21.192], [9.001, 5.953, 22.906], [9.039, 7.704, 24.859], [3.754, 5.948, 22.905], [2.496, 9.454, 24.487], [3.752, 2.455, 22.911], [5.159, 4.196, 23.396], [8.244, 7.66, 21.111], [6.275, 5.946, 23.106], [9.642, 4.248, 19.419], [5.707, 7.633, 21.065], [0.291, 0.876, 17.164], [0.921, 8.859, 12.531], [4.954, 0.08, 13.59], [6.462, 9.841, 16.363], [3.256, 6.28, 19.547], [5.963, 3.411, 16.555], [1.539, 9.528, 17.289], [6.386, 5.746, 16.49], [8.646, 6.035, 19.246], [4.818, 9.052, 14.905], [2.861, 0.964, 20.659], [2.319, 2.58, 15.681], [10.135, 4.958, 14.951], [7.934, 2.78, 16.459], [3.494, 7.441, 15.334], [4.097, 6.139, 16.872], [1.618, 6.258, 15.725], [2.917, 1.134, 17.961], [1.89, 5.843, 17.571], [1.445, 4.44, 13.504], [3.154, 3.81, 17.966], [1.867, 2.167, 13.498], [5.861, 5.814, 19.053], [6.924, 0.134, 14.455], [3.403, 4.773, 11.682], [0.526, 7.576, 17.807], [9.317, 0.657, 18.801], [0.189, 1.674, 12.001], [6.224, 7.932, 17.124], [9.036, 1.069, 13.402], [5.331, 2.478, 19.384], [1.903, 8.864, 15.112], [4.261, 2.283, 16.416], [8.344, 4.756, 16.372]]}, "structure_after_r2SCAN": {"cell_angstrom": [10.5, 10.5, 30.0], "elements": "O O O O Si O Si O O O O O Si O O Si Si Si O Si Si O O O Si O Si O O Si O O O Si O O O O O Si Si O O Si O O O O O Si Si O O O O O O Si Si O Si O O O Si Si O O Si O O Si O Hf Hf O O O O O O O O O O O O Hf O O Hf Hf O O O Hf Hf O O Hf O Hf Hf O Hf Hf Hf Hf O O Hf O Hf O O O O O O O O O O Hf O O O O Hf Hf Hf Hf O O O O Hf O Hf O O Hf O O O Zr Zr O O Dy Dy O O O O Dy Zr Zr O O O Zr O O Dy O O O O Dy O O Dy O O Zr O", "tags": "010011110010000101000110111100010010000011101100100010111111000110101101212112222211122112221222111211121121112222121111211121222112122222212111111111111111111111111111111111111", "positions_angstrom": [[7.958, 3.794, 7.437], [6.284, 8.531, 9.795], [5.118, 6.359, 5.137], [9.864, 5.05, 5.886], [2.883, 9.642, 9.38], [0.733, 2.874, 9.514], [3.5, 3.353, 10.737], [7.87, 9.615, 11.604], [9.252, 0.925, 7.589], [0.346, 1.408, 5.456], [4.949, 2.724, 11.099], [6.62, 9.999, 7.451], [1.799, 3.466, 8.4], [5.679, 4.941, 7.226], [5.818, 0.955, 5.278], [1.482, 7.853, 11.098], [1.825, 1.175, 6.133], [7.324, 8.098, 10.969], [1.164, 7.209, 6.344], [4.845, 2.131, 5.829], [5.746, 4.946, 5.593], [6.621, 3.678, 9.527], [9.142, 2.47, 14.586], [1.703, 10.051, 6.139], [0.886, 1.476, 10.409], [5.512, 0.093, 11.517], [6.918, 5.89, 13.065], [7.357, 1.945, 11.631], [5.318, 7.782, 7.467], [0.31, 5.913, 6.918], [3.46, 8.271, 5.792], [6.684, 4.542, 12.098], [8.858, 8.914, 8.618], [5.643, 9.071, 8.4], [2.883, 8.535, 10.6], [2.117, 8.838, 8.217], [7.311, 4.863, 5.128], [4.976, 3.59, 5.077], [1.847, 2.175, 7.421], [2.095, 8.552, 6.619], [9.539, 7.573, 9.184], [5.855, 6.03, 14.308], [7.509, 0.557, 9.494], [9.296, 1.217, 5.959], [8.413, 5.795, 13.641], [3.221, 3.722, 9.168], [4.357, 10.012, 8.718], [9.771, 6.56, 7.943], [8.475, 7.138, 10.345], [6.4, 3.652, 7.91], [5.002, 7.804, 5.867], [8.697, 2.614, 5.383], [0.404, 7.92, 9.923], [8.28, 0.032, 5.41], [10.095, 0.46, 9.932], [2.424, 2.29, 11.251], [3.181, 6.359, 13.545], [8.963, 0.05, 8.887], [6.981, 0.428, 10.989], [1.524, 6.32, 11.53], [6.719, 10.214, 5.814], [3.318, 1.574, 5.555], [5.481, 2.404, 7.339], [0.512, -0.0, 14.212], [1.66, 9.533, 13.554], [8.514, 4.124, 5.941], [2.055, 0.426, 9.819], [6.064, 8.851, 5.189], [6.454, 3.305, 11.097], [6.656, 7.252, 12.157], [1.253, 4.799, 7.65], [2.316, 5.386, 12.59], [5.981, 2.348, 22.615], [6.877, 9.241, 20.32], [7.446, 2.345, 24.008], [8.275, 9.03, 18.799], [0.118, 0.59, 20.891], [0.728, 5.848, 22.618], [0.729, 9.352, 22.615], [0.731, 2.351, 22.625], [8.704, 9.361, 22.418], [3.492, 7.602, 24.374], [5.189, 0.564, 20.799], [8.313, 2.595, 18.039], [0.447, 9.433, 18.883], [6.298, 4.093, 24.437], [3.456, 9.362, 22.419], [1.116, 2.311, 17.083], [0.24, 2.439, 18.982], [3.491, 4.1, 24.385], [4.868, 7.596, 22.909], [7.451, 5.845, 24.007], [5.287, 4.169, 20.854], [1.054, 7.6, 24.427], [8.707, 2.349, 22.426], [4.862, 0.598, 22.907], [4.115, 4.297, 19.13], [4.929, 0.561, 16.796], [5.637, 9.429, 18.652], [10.112, 0.601, 22.91], [2.873, 7.797, 17.109], [4.434, 7.611, 18.506], [1.544, 9.563, 20.483], [6.304, 7.596, 24.433], [1.52, 5.687, 20.57], [4.168, 0.419, 18.926], [7.451, 9.349, 24.004], [1.301, 2.336, 20.617], [7.648, 0.707, 20.237], [3.198, 9.083, 19.394], [2.201, 5.848, 24.004], [5.978, 9.347, 22.619], [2.199, 2.349, 24.012], [8.738, 4.1, 24.381], [0.137, 4.117, 16.972], [1.047, 0.598, 24.436], [4.233, 1.9, 14.222], [2.572, 3.916, 20.423], [7.778, 0.403, 16.822], [0.5, 5.725, 18.895], [8.738, 0.597, 24.382], [7.757, 3.945, 20.213], [0.016, 4.174, 20.836], [6.907, 5.863, 20.343], [6.295, 0.598, 24.433], [2.878, -0.027, 13.046], [3.489, 0.601, 24.381], [1.05, 4.102, 24.439], [10.116, 7.601, 22.905], [6.508, 2.329, 20.419], [9.695, 7.604, 18.946], [10.115, 4.097, 22.913], [0.539, 7.603, 20.758], [8.705, 5.851, 22.421], [8.743, 7.602, 24.374], [3.458, 5.846, 22.421], [2.2, 9.352, 24.002], [3.456, 2.353, 22.427], [4.863, 4.094, 22.912], [7.922, 7.54, 20.722], [5.98, 5.844, 22.622], [9.382, 4.169, 18.742], [5.384, 7.572, 20.591], [0.031, 0.72, 16.821], [0.944, 8.715, 12.368], [4.954, 0.203, 13.434], [6.266, 9.736, 16.257], [3.091, 6.154, 19.308], [5.802, 3.268, 16.22], [1.179, 9.302, 16.662], [6.276, 5.483, 16.368], [8.37, 5.962, 18.768], [4.967, 9.085, 14.646], [2.562, 0.878, 20.189], [2.102, 2.666, 15.418], [9.939, 4.735, 14.717], [7.702, 2.424, 16.074], [3.88, 7.3, 15.081], [3.906, 5.657, 16.387], [1.146, 5.988, 15.339], [2.7, 1.044, 17.534], [1.788, 5.78, 17.048], [1.296, 4.299, 13.235], [2.841, 3.679, 17.683], [1.909, 2.098, 13.339], [5.624, 5.697, 18.672], [6.806, 0.45, 14.438], [3.443, 4.64, 11.69], [-0.058, 7.578, 17.15], [9.198, 0.544, 18.594], [0.224, 1.547, 11.97], [5.662, 7.72, 16.753], [9.15, 0.794, 13.261], [5.086, 2.4, 18.927], [2.208, 8.644, 14.782], [4.012, 2.326, 16.173], [8.161, 4.43, 16.185]]}, "notes_on_the_results": {"known_limit": "Where our DFT code holds a lanthanide's 4f shell in the core, it uses pslibrary's PAW files with an added f projector. That projector was set by agreement with VASP, so a repeat in VASP isn't wholly independent. "}, "run_times": ["melt and quench of 2 cells with the learned potential PET-MAD, 64 runs (177 atoms): 2,281 to 5,021 s each on 4 vCPUs (AMD EPYC, Intel Xeon).", "r²SCAN relaxation in our DFT code, 128 runs (177 atoms): 111 to 1,542 s each on 16 vCPUs (AMD EPYC, Intel Xeon).", "HSE06 single point in our DFT code, 4 runs (177 atoms): 526 to 774 s each on 16 vCPUs (AMD EPYC)."]}